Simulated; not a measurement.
{"formula": "CaPd4Al6", "space_group": "P-6m2", "property": "optical response and colour of a metal", "method": {"name": "r²SCAN", "program": "dft", "known_error": "In our tests on 21 metals, its reflectance near 633 nm missed the measured one by 4 percentage points in the median, but by 19 to 28 in copper, TiN and AuAl₂, and in an earlier test by 38 in VN."}, "notes": ["The spectrum is that of independent particles, without local fields or spin–orbit coupling. The free electrons' damping isn't calculated, but taken as 0.1 eV. The transitions between bands are smeared by 0.1 eV, and their lifetimes, which would smooth peaks and dips, are left out.", "A reflectance is a flat surface's at normal incidence, and the colour is that of its mirror reflection in daylight. They and ε are means over polarisations. The film is free-standing and has that mean ε, and the sunlight is AM1.5G. The sphere is far smaller than the wavelength, and a value for a range is a mean over photon energy. The dip is the lowest clear local minimum from 390 to 750 nm, and its place is only rough.", "The lowest plasmon is taken as the first energy at which ε₁ rises through zero with an ε₂ under 2, or under 5 if that zero is sharp. The strongest peak of energy loss can lie far higher."], "structure": {"cell": {"a": 7.234, "c": 4.072}, "sites": [["Ca", "1a", 0, 0, 0], ["Pd", "1c", "1/3", "2/3", 0], ["Pd", "3k", 0.7975, 0.2025, 0.5], ["Al", "3j", 0.5343, 0.4657, 0], ["Al", "3k", 0.2023, 0.7977, 0.5]], "relaxed_in": "r²SCAN", "starting_structure": "a calculated one from the Alexandria database"}, "values": {"unscreened_plasma_energy_of_free_electrons_eV": 5.24, "least_unscreened_plasma_energy_over_polarisations_eV": 4.06, "polarisation_of_plasmon_and_onset": "along c", "lowest_plasmon_eV": 2.94, "interband_onset_eV": null, "width_of_clear_window_above_plasmon_eV": 0.0, "reflectance_percent": {"450 nm": 52, "550 nm": 65, "633 nm": 72, "650 nm": 73}, "permittivity_at_633_nm": {"ε1": -12, "ε2": 12}, "dip_in_reflectance": {"wavelength_nm": 410, "reflectance_percent": 40}, "interband_ε2": {"0.5 eV": 97, "0.75 eV": 77, "1 eV": 53, "1.25 eV": 35, "1.5 eV": 19, "2 eV": 11, "3 eV": 7.7, "5 eV": 6.1}, "plasmonic_quality_−ε1/ε2_at_633_nm": 1.1, "colour_CIELAB": {"L*": 85, "a*": -1, "b*": 13, "C*": 13}, "sunlight_absorbed_by_an_opaque_piece_percent": 29, "daylight_through_a_10_nm_film_percent": 34, "width_of_hyperbolic_range_eV": 0.0, "absorption_of_a_small_sphere_in_water_um2_per_um3": {"400 to 700 nm": 26, "700 to 1350 nm": 2.9}, "mean_interband_ε2_from_800_to_2500_nm": 55}, "ground_state": {"method": "r²SCAN", "program": "dft", "energy_above_hull_meV_per_atom": 56, "magnetic_order": "none"}, "notes_on_the_results": {"notes": ["The free electrons' plasma energy is 5.24 eV (4.1 across c and 7.0 along c). The plasmon is given for light polarised along c, where the crystal conducts best. With the transitions between bands, the lowest plasmon lies at 2.94 eV, where that polarisation's ε₁ rises through zero and ε₂, with the free electrons' part, is 4.2. With such a loss a zero counts only if its width is under a fifth of its energy, and this one's width is 0.54 eV. By axis, the lowest plasmons are: none under 8 eV (a zero at 0.69 eV is too damped) across c and 2.94 eV along c.", "Up to 8 eV, the mean ε₂ of the transitions between bands has local peaks of 96 at 0.5 eV and 10 at 3.6 eV. For light polarised along c, the ε₂ of the transitions between bands is already over 1 at 0.3 eV, the lowest energy that is looked at, so no onset is given. It is over 1 at the plasmon, so no clear window, in which it would stay under 1, opens there.", "At 633 nm, by axis, ε is −12 + 14i across c and −14 + 7.5i along c. Depending on the polarisation, it reflects 68% across c and 80% along c, a contrast of 12 points.", "Between 0.5 and 5 eV, a small sphere of it in water absorbs with its most prominent peak at 2.80 eV, where its cross-section for each volume is 45 μm² per μm³ and ε is −2.1 + 4.0i for the polarisation that absorbs most. By 5 eV that cross-section has risen further, to 86. The sphere's plasmon needs ε₁ near −3.5 and a small ε₂.", "From 2.94 eV to 3.76 eV, ε₁ is negative for one polarisation and positive for another. But to count as hyperbolic it has to be larger in size than ε₂ in both, and no such range is 0.05 eV wide. Within that stretch it comes nearest at 3.12 eV, where ε is −2.3 + 9.4i across c and 1.6 + 6.2i along c."]}, "run_times": {"this_property": ["r²SCAN single point with independent-particle optics (11 atoms, 396 k-points, 134 bands, k·p interpolation between the k-points): 2.0 min on 4 vCPUs (Intel Xeon)."]}}